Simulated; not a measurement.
{"formula": "Cs2LiRuI6", "space_group": "P-3m1", "property": "refractive index and optical absorption", "method": {"name": "r²SCAN+rVV10 by independent particles, moved to HSE06's gap, without excitons, local fields, phonons or spin–orbit coupling", "program": "dft", "known_error": "We have no test on magnets, and in our tests on 54 other crystals with direct gaps over 1.2 eV, it missed the refractive index measured below the gap by 3% on average."}, "notes": ["Spin–orbit coupling, which is left out, may change the gap and this spectrum.", "The onsets share the error of HSE06's gap. In our one test on a magnet of a 4d or 5d metal HSE06's gap was about 2 eV wider than the measured one, and in 44 magnetic insulators of 3d metals it missed by 0.7 eV on average.", "The remaining notes are on the crystal's structure and ground state.", "Without a U, the gap in r²SCAN+rVV10 of a compound with moments on an open d shell can be several times too narrow.", "The magnetic orders were compared without spin–orbit coupling, which is strong on Ru, and can change which is lowest.", "r²SCAN+rVV10 can choose the wrong magnetic order, or give one to a crystal that really has none."], "caution": "Some of these results are doubtful; see the notes after them.", "structure": {"cell": {"a": 7.991, "c": 6.818}, "sites": [["Cs", "2d", "1/3", "2/3", 0.2559], ["Li", "1a", 0, 0, 0], ["Ru", "1b", 0, 0, 0.5], ["I", "6i", 0.1618, 0.8382, 0.7293]], "relaxed_in": "r²SCAN+rVV10", "starting_structure": "a calculated one, made by putting other elements into a structure from the Materials Project or the Crystallography Open Database and relaxing it with the learned potential PET-OMat"}, "values": {"refractive_index_at_long_wavelengths": 2.13, "electronic_permittivity": 4.54, "refractive_index_at_589_nm": 2.29, "refractive_index_at_589_nm_by_polarisation": {"across c": 2.28, "along c": 2.33}, "birefringence_at_long_wavelengths": 0.04, "birefringence_at_589_nm": 0.184, "abbe_number": null, "onset_of_direct_absorption_at_1_per_μm_eV": 1.89, "onset_above_band_gap_eV": 0.12, "onset_of_direct_absorption_at_10_per_μm_eV": 2.73, "direct_absorption_at_589_nm_per_μm": 0.073, "efficiency_of_an_ideal_solar_cell_0.5_μm_thick_by_direct_absorption_percent": 20.5}, "ground_state": {"method": "r²SCAN+rVV10", "program": "dft", "energy_above_hull_meV_per_atom": 2, "magnetic_order": "antiferromagnetic", "kind_of_order_is_decided_in_this_method": false}, "notes_on_the_results": {"notes": ["Every transition is moved up by 1.27 eV, which makes the least direct gap 1.78 eV, as in HSE06. That is also its band gap, to within 0.02 eV.", "The transition across r²SCAN+rVV10's least direct gap is forbidden or nearly so: its Kane energy 2|p|²/m is under 0.01 eV. The first transition at that point whose mean Kane energy is 1 eV or more lies 2.34 eV higher.", "Some polarisation reaches 1 per μm at 1.88 eV, and at 2.22 eV all of them do, a spread of 0.34 eV. By axis, it is first reached at 1.89 eV across c and 2.21 eV along c. In between, the strongest absorption falls back to 0.10 per μm, at 2.10 eV.", "Up to 9 eV, the mean ε₂, smoothed by 0.1 eV, has peaks of 1.6 at 2.8 eV, 4.1 at 4.2 eV, 3.3 at 5.6 eV and 3.4 at 6.1 eV.", "Light of 589 nm lies above the direct gap, so the index there is the real part of a complex one, which we haven't tested and which can change fast with the wavelength. The mean index rises by 0.0237 from 656 to 486 nm, for an Abbe number of 55.1, which doesn't count, since the crystal absorbs at or near those wavelengths.", "Sunlight (AM1.5G) offers 20.4 mA/cm² above the band gap of 1.77 eV, of which a film 500 nm thick on a mirror, with no reflection at its front, absorbs 15.2. With only the radiative loss of a perfect absorber with that gap, a film's efficiency would be 20.5%. That is as uncertain as the absorption near the edge.", "The shift exceeds the gap that it corrects, so the strength of the absorption near the edge is uncertain. Where that absorption is strong, the index is uncertain too, even at long wavelengths. In a magnet one shift for all transitions is crude, and those within an ion's own shell, which colour many such crystals, are missing. Its magnetic order, with its orbitals, has less symmetry than the given structure, and so adds to any difference between polarisations. Domains, or warmth, would average that part out. If p, d or f levels of I form a band edge, spin–orbit coupling mixes them, which can brighten a weak or forbidden transition, though not one that parity forbids, and can shrink the spread between polarisations.", "The order of its spins splits polarisations that the given structure makes alike, so the spread of the onsets is unsure, and the birefringence may owe something to that order.", "The remaining notes are on the crystal's structure and ground state.", "The magnetic order is undecided, since the states that were compared may fill their orbitals differently.", "In its magnetic order, a distortion strains the crystal by up to 0.8% and shifts atoms by up to 0.03 Å, which is averaged out in the structure that is given.", "The ground state's band edges weren't searched for again with spin–orbit coupling, so its gap with that may be too wide."]}, "run_times": {"this_property": ["HSE06 single point with band energies (20 atoms, 16 k-points, bands at 5 k-points, spin-polarised): 2.4 min on 32 vCPUs (Intel Xeon).", "r²SCAN+rVV10 single point with independent-particle optics (20 atoms, 48 k-points, 12-point k-mesh for the optics, 276 bands, k·p interpolation between the k-points, spin-polarised): 2.2 min on 16 vCPUs (Intel Xeon).", "r²SCAN+rVV10 single point with independent-particle optics (20 atoms, 48 k-points, 1 k-point for the optics, 45 empty bands, spin-polarised): 13 min on 16 vCPUs (Intel Xeon).", "Together these used 5.2 vCPU-hours."]}}